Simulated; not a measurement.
{"step": "Mo(NH)Br2* + H* → Mo(NH)Br* + HBr*", "face": "β-Mo₂N(001)", "about": "Part of a network of reactions for the thermal atomic layer deposition of Mo2N on itself. The slab was cut from the crystal at rev-vdW-DF2's lattice (a = 4.244, c = 7.987 Å), and is 10.3 Å thick, with its lowest 67% of atoms held and Mo and N outermost. In rev-vdW-DF2 it had the lowest surface energy of 12 endings with the film's own formula, of 8 low-index faces that aren't polar, each in its smallest cell. In rev-vdW-DF2's tests of this slab with Cl, CO and an adatom, a finer k-mesh than the energies' moved an energy of adsorption by up to 0.03 eV (1.3%), a wider cell (where the site was the same) by 0.01 eV (0.4%), and more held layers by 0.01 eV (0.6%), where the percentages are of those energies' mean size. In rev-vdW-DF2 3.5% of the bulk crystal's phonon modes are imaginary, down to 125i cm⁻¹, so it may distort, though this slab didn't. By that functional's static energies this ending would take up more N wherever the film is stable, so a lone fragment here binds to a face that would probably be partly covered. Vibrations are taken on a rigid slab, so by the reduced mass the stretch of a bond to one of its N, other than H's, can be a quarter or more too low. The film is taken to be this form of the crystal, though it may grow in another, or be amorphous.", "method": "Plane-wave PAW DFT in our DFT code. rev-vdW-DF2 made the structures and vibrations, from starts that learned potentials proposed, and r²SCAN+rVV10, optB88-vdW and RPBE are single points on those structures. optB88-vdW is close kin to rev-vdW-DF2, so their agreement shows little, and RPBE has no dispersion, so it binds large fragments too weakly. A star marks what is adsorbed. Each fragment is alone in its cell on a clean face, where a film that grows is crowded and rough. Energies are electronic, with no zero-point energy unless they say so. The slab is Mo72N36, with its lowest 72 atoms held, in a cell of 1.08 nm² by 25 Å, with a dipole correction. Its k-mesh is 2×2 shifted for structures and 3×3 shifted for energies, which are extrapolated from a Gaussian smearing of 0.2 eV. Each energy had a search for lower electronic states. rev-vdW-DF2's also tested for a magnet, and the other methods have spin only where it found one. Wavenumbers are with the slab held still, so by the reduced mass the stretch of a bond to one of its atoms is too low, by up to about half where that atom is much the lighter. Reactants and products are each at their lowest found, and apart, from runs that aren't among those timed here. Atoms count as bonded within 1.22 times the sum of their covalent radii plus 0.1 Å, and hollows of different stacking aren't told apart.", "search": "The learned potential PET-MAD began 36 scans and 80 guesses with the bonds half made, and refined the lowest. DFT tried 1 of the lowest paths, and a lower one may exist. Moves between sites and conformers are taken to be faster than the step. One calculator jumped between all these structures, which is the likely cause of any warning on its trajectory's energy.", "known_errors": ["Against 15 barriers of small molecules on Ru, Rh, Ir and NiAl, derived from measurements (three are those of functionals that match molecular beams, one of them RPBE), the mean absolute error was 0.41 eV (46% of the mean size) in rev-vdW-DF2, 0.50 (55%) in r²SCAN+rVV10, 0.35 (39%) in optB88-vdW and 0.16 (18%) in RPBE. On average rev-vdW-DF2 put the 7 from the gas 0.56 eV (77%) too low, the 5 splittings on the surface 0.29 eV (31%) too low and the 3 recombinations 0.28 eV (22%) too high. In rev-vdW-DF2, 29 differences between them of over 0.2 eV (0.87 on average) were 58% off, and 86% had the right sign. So rev-vdW-DF2 missed our pass mark (0.2 eV and 25%, with differences under 50% off and 85% right in sign). RPBE met it. Trends between faces are barely tested. No measured case had a halogen, a precursor or a large ligand, or was on Mo or a silicide.", "In all 26 whole reactions that were checked against tabulated enthalpies (of metal halides, carbonyls and RuO₄), all four methods put the way from the gaseous precursor to the film too far uphill, by a mean 1.6 to 1.9 eV a molecule (47% to 57% of the mean size). Their spread doesn't show this error, and how it's shared among the steps is unknown.", "A random 162 steps were searched again on PET-MAD alone, about three times as hard and from another seed. In rev-vdW-DF2 its top was over 0.1 eV lower (about 14% of a typical barrier) in 24, and that much higher in 11. Only 10 of the lower ones were converged saddles that lead to the products, and those were at most 0.5 eV lower.", "As a test of the program alone, VASP made r²SCAN+rVV10 single points on the same structures for 1099 steps of smaller fragments without spin. Its barriers differed from our DFT code's by a mean 0.004 eV (0.6% of their mean size), and by at most 0.03."], "outcome": "On the lowest proposed path DFT found no saddle, and its products relaxed straight back to the reactants. The path may rise further, so the barrier is a lower bound for it. The top is no stationary point: DFT relaxed it with its reacting coordinates held where PET-MAD's path was highest, and with springs on any other bond within the adsorbate that was about to part.", "reaction_energy_eV": {"rev-vdW-DF2": 1.58, "r²SCAN+rVV10": 1.83, "optB88-vdW": 1.55, "RPBE": 1.31, "range": "0.52 eV, 33% of their mean size (0.28 eV without RPBE)", "signs": "agree"}, "in_rev-vdW-DF2": {"apart": {"Mo(NH)Br2*": "Mo to 4 Mo and 1 N; Br to 1 Mo (×2); N to 2 Mo", "H*": "H to 4 Mo", "Mo(NH)Br*": "Mo to 4 Mo; Br to 1 Mo; N to 1 Mo", "HBr*": "Br to 1 Mo"}, "along_the_path": {"before": {"eV_against_the_top_on_the_structures_mesh": -1.88, "parting_Mo1–Br3_Å": 2.67, "forming_Br3–H6_Å": 3.48, "bonded": "Mo to 2 Mo and 1 N; Br to 1 Mo (×2); N to 2 Mo; H to 3 Mo"}, "top": {"eV_against_the_top_on_the_structures_mesh": 0.0, "parting_Mo1–Br3_Å": 4.58, "forming_Br3–H6_Å": 1.5, "bonded": "Mo to 3 Mo and 1 N; Br to 1 Mo (×2); N to 2 Mo"}}, "at_the_top": {"bonds_to_the_slab_Å": {"Mo1–N(s)": [2.05], "Mo1–Mo(s)": [2.25, 2.59, 3.33], "Br2–Mo(s)": [2.74], "Br3–Mo(s)": [2.85], "N4–Mo(s)": [2.1, 2.29]}, "own_bonds_Å": {"Mo1–Br2": 2.64, "Mo1–N4": 2.1, "N4–H5": 1.03, "Br3–H6": 1.5}, "bader_charge_e": -0.83, "bader_charges_e": {"Mo1": 0.87, "Br2": -0.56, "Br3": -0.26, "N4": -1.24, "H5": 0.33, "H6": 0.03}, "work_function_eV": {"clean": 4.15, "with_it": 4.17}, "d_band_centre_of_the_bonded_atoms_when_clean_eV": -0.31, "largest_move_of_a_slab_atom_Å": 0.27, "wavenumbers_cm-1": "470i 339i 39 54 65 80 91 119 170 189 252 283 417 517 641 831 1657 3270", "structure_Å": "Mo1 0.00 0.00 1.50; Br2 1.26 2.10 2.48; Br3 1.72 -4.14 2.48; N4 -1.24 -1.69 1.40; H5 -1.93 -1.78 2.16; H6 2.53 -4.45 1.26; Mo(s) 1.21 -0.50 -0.33; N(s) -0.56 1.29 0.01; Mo(s) 1.17 2.61 -0.21; Mo(s) -1.90 -0.48 -0.19; Mo(s) 1.19 -3.50 -0.25; Mo(s) -1.79 -3.22 -0.22"}}, "run_times": ["a search for a fragment's poses with the learned potential PET-MAD (113 atoms): 822 s on 16 vCPUs (Intel Xeon).", "a search for a step's saddles with the learned potential PET-MAD (114 atoms): 2,075 s on 16 vCPUs (Intel Xeon).", "rev-vdW-DF2 search for a saddle and its ends in our DFT code, with the learned potential PET-MAD choosing the steps (114 atoms): 998 s on 16 vCPUs (AMD EPYC).", "rev-vdW-DF2 relaxation of a slab in our DFT code (108 atoms): 56 s on 16 vCPUs (AMD EPYC).", "rev-vdW-DF2 single point on a slab in our DFT code, with a search for lower electronic states, 3 runs (108 to 114 atoms): 35 to 895 s each on 16 vCPUs (AMD EPYC, Intel Xeon).", "r²SCAN+rVV10 single point on a slab in our DFT code, with a search for lower electronic states, 2 runs (108 to 114 atoms): 332 to 650 s each on 16 vCPUs (Intel Xeon).", "optB88-vdW single point on a slab in our DFT code, with a search for lower electronic states, 2 runs (108 to 114 atoms): 134 to 247 s each on 16 vCPUs (Intel Xeon).", "RPBE single point on a slab in our DFT code, with a search for lower electronic states, 2 runs (108 to 114 atoms): 48 to 180 s each on 16 vCPUs (AMD EPYC, Intel Xeon).", "rev-vdW-DF2 force constants of an adsorbate by finite differences in our DFT code (114 atoms): 1,363 s on 16 vCPUs (Intel Xeon)."]}